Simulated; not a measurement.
{"formula": "YIn2SnSe4", "space_group": "P2/m", "property": "electric field gradients and quadrupole couplings", "method": {"name": "r²SCAN+rVV10", "program": "dft", "known_error": "In our tests on 74 crystals, 83 quadrupole couplings of various elements lay typically 10% from the measured ones, and within 25% four times in five, though small ones can be far off."}, "notes": ["The gradients are for atoms at rest. Vzz is the tensor's principal value of largest size. A coupling is the size of eQVzz/h, for the isotope's tabulated quadrupole moment Q (Stone, IAEA, INDC(NDS)-0833, 2021). A site's number counts its element's sites in the structure's order.", "Spin–orbit coupling is left out, which can move the gradients at and beside In and Sn. In our tests it moved some heavy elements' by next to nothing, and Bi's in Bi₂Se₃ by over half."], "caution": "Some of these results are doubtful; see the notes after them.", "structure": {"cell": {"a": 7.409, "b": 4.096, "c": 7.469, "beta": 108.43}, "sites": [["Y", "1a", 0, 0, 0], ["In", "1f", 0, 0.5, 0.5], ["In", "1g", 0.5, 0, 0.5], ["Sn", "1e", 0.5, 0.5, 0], ["Se", "2m", 0.2365, 0, 0.7578], ["Se", "2n", 0.2282, 0.5, 0.227]], "relaxed_in": "r²SCAN+rVV10", "starting_structure": "a calculated one from the Alexandria database"}, "values": {"sites": {"Y": {"Vzz_1e21_V_per_m2": 1.59, "asymmetry": 0.74}, "In1": {"Vzz_1e21_V_per_m2": 2.49, "asymmetry": 0.47, "Vzz_axis": "at 85° to its shortest bond (to Se)", "isotope": "115In", "quadrupole_coupling_size_MHz": 46.6, "highest_NQR_line_MHz": 7.62}, "In2": {"Vzz_1e21_V_per_m2": -0.89, "asymmetry": 0.81, "Vzz_axis": "at 42° to its shortest bond (to Se)", "isotope": "115In", "quadrupole_coupling_size_MHz": 16.6, "highest_NQR_line_MHz": 2.61}, "Sn": {"Vzz_1e21_V_per_m2": 1.93, "asymmetry": 0.41}, "Se1": {"Vzz_1e21_V_per_m2": -14.2, "asymmetry": 0.69}, "Se2": {"Vzz_1e21_V_per_m2": 11.1, "asymmetry": 0.56}}}, "ground_state": {"method": "r²SCAN+rVV10", "program": "dft", "energy_above_hull_meV_per_atom": 126, "magnetic_order": "none"}, "notes_on_the_results": {"notes": ["By Löwdin's projections, In1's p orbital along the axis of Vzz holds 0.42 electrons, and the two across it 0.45 each on average; In2's p orbital along the axis of Vzz holds 0.37 electrons, and the two across it 0.34 each on average. These counts move charge from anions to cations, so they compare only between sites with like neighbours, and to about 0.03 electron. In our tests an imbalance of under 0.2 electron followed the gradient poorly.", "At Y, Sn, Se1 and Se2, a coarser mesh of k-points may change the gradient by up to a quarter, or by 0.04 × 10²¹ V/m² where it is small.", "Where the asymmetry is near 1, Vzz's sign and axis say little."]}, "run_times": {"this_property": ["r²SCAN+rVV10 single point with electric field gradients, 2 runs (8 atoms): 15 s (864 k-points) and 41 s (1,760 k-points) on 16 vCPUs (AMD EPYC).", "r²SCAN+rVV10 single point (8 atoms, 384 k-points): 14 s on 16 vCPUs (AMD EPYC).", "Together these used 19 vCPU-minutes."]}}